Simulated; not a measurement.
{"formula": "Sr2GaGeP", "space_group": "P2_1/m", "property": "electric field gradients and quadrupole couplings", "method": {"name": "r²SCAN+rVV10", "program": "dft", "known_error": "In our tests on 74 crystals, 83 quadrupole couplings of various elements lay typically 10% from the measured ones, and within 25% four times in five, though small ones can be far off."}, "notes": ["The gradients are for atoms at rest. Vzz is the tensor's principal value of largest size. A coupling is the size of eQVzz/h, for the isotope's tabulated quadrupole moment Q (Stone, IAEA, INDC(NDS)-0833, 2021). A site's number counts its element's sites in the structure's order."], "caution": "Some of these results are doubtful; see the notes after them.", "structure": {"cell": {"a": 7.449, "b": 4.237, "c": 9.319, "beta": 107.41}, "sites": [["Sr", "2e", 0.1858, 0.25, 0.4024], ["Sr", "2e", 0.2316, 0.25, 0.9653], ["Ga", "2e", 0.5038, 0.25, 0.7346], ["Ge", "2e", 0.6855, 0.25, 0.301], ["P", "2e", 0.8239, 0.25, 0.8232]], "relaxed_in": "r²SCAN+rVV10", "starting_structure": "a calculated one, made by putting other elements into a structure from the Materials Project or the Crystallography Open Database and relaxing it with the learned potential PET-OMat"}, "values": {"sites": {"Sr1": {"Vzz_1e21_V_per_m2": 6.68, "asymmetry": 0.21, "isotope": "87Sr", "quadrupole_coupling_size_MHz": 49.3, "highest_NQR_line_MHz": 8.19}, "Sr2": {"Vzz_1e21_V_per_m2": 3.29, "asymmetry": 0.56, "isotope": "87Sr", "quadrupole_coupling_size_MHz": 24.2, "highest_NQR_line_MHz": 3.94}, "Ga": {"Vzz_1e21_V_per_m2": 13.6, "asymmetry": 0.29, "Vzz_axis": "along c", "isotope": "69Ga", "quadrupole_coupling_size_MHz": 56.1, "highest_NQR_line_MHz": 28.4}, "Ge": {"Vzz_1e21_V_per_m2": -3.1, "asymmetry": 0.97, "isotope": "73Ge", "quadrupole_coupling_size_MHz": 14.7, "highest_NQR_line_MHz": 2.25}, "P": {"Vzz_1e21_V_per_m2": -5.09, "asymmetry": 0.88}}}, "ground_state": {"method": "r²SCAN+rVV10", "program": "dft", "energy_above_hull_meV_per_atom": 47, "magnetic_order": "none"}, "notes_on_the_results": {"notes": ["By Löwdin's projections, Ga's p orbital along the axis of Vzz holds 0.63 electrons, and the two across it 0.72 each on average. These counts move charge from anions to cations, so they compare only between sites with like neighbours, and to about 0.03 electron. In our tests an imbalance of under 0.2 electron followed the gradient poorly.", "Where the asymmetry is near 1, Vzz's sign and axis say little.", "The remaining notes are on the crystal's structure and ground state.", "In r²SCAN+rVV10, a gap as narrow as this crystal's is often half the real one, or less."]}, "run_times": {"this_property": ["r²SCAN+rVV10 single point with electric field gradients (10 atoms, 144 k-points): 9 s on 16 vCPUs (AMD EPYC).", "r²SCAN+rVV10 single point (10 atoms, 144 k-points): 12 s on 16 vCPUs (AMD EPYC).", "Together these used 5.6 vCPU-minutes."]}}